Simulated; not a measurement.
{"what": "The passage of one Sc atom through graphene with no defect.", "series": ["Metals through graphene with no defect (the metal changes)", "Sc through openings in graphene (the opening changes)", "Sc through sheets with no defect (the sheet changes)"], "method": "Plane-wave PAW DFT in our DFT code, with a smooth cutoff about 390 eV, Gaussian smearing of 0.05 eV, a dipole correction and a search for lower electronic states at each minimum and top. Structures, and every value that names no other method, are from r²SCAN+rVV10 on a shifted 2×2 k-mesh, at its own lattice constant. The values of HSE06+rVV10, rev-vdW-DF2, RPBE are single points at those structures, and not their own minima or saddles. HSE06's rVV10 has our DFT code's own fitted damping. RPBE has no dispersion. Each value under energies includes the change that r²SCAN+rVV10 gave on a shifted 4×4 k-mesh. The periodic cell is neutral, with one guest, and the sheet free-standing, with no substrate, metal film or field. Energies are static, with no zero-point or thermal terms, and with collinear spin and no spin–orbit coupling.", "search": "The learned potential PET-MAD-S 1.6 proposed the structures: it dropped the atom on up to ten spots of each face (or of one, where they're alike) and put it at 16 random places in the sheet, all within 2.3 Å of the cell's middle, and relaxed 7 ways through, of which 1 had its minima relaxed in DFT. The minima and tops given here were then relaxed in r²SCAN+rVV10, with every atom free and the cell fixed, the tops by a climbing elastic band. The atom was also dropped on any of the usual sites that those lacked in r²SCAN+rVV10 itself. The path is the lowest over all those hops, which may be joined through copies by symmetry. Hops that looked far lower than the highest weren't climbed. No path was tried on which the atom stays behind in place of one of the sheet's, so a lower route may exist.", "lab_check": "The barriers are unchecked, as we found no measured one for a metal's passage through a known opening. Against related measurements, mostly on supported sheets or bulk crystals, r²SCAN+rVV10 missed two of our marks. Taking a top under the free atom's energy plus 0.3 eV as passable, it gave 4 of 5 reported outcomes (3 of them inferred with DFT's help), but not the only one that was blocked, Au at bilayer silica. For K on graphene it gave a binding 46% (0.46 eV) stronger, and a height just over 7% lower, than those on graphite, against marks of 25% and 7%. It met our marks on 6 bond lengths in graphene's holes (1.2% off on average; 4 are EXAFS fits of N-doped carbon powders) and on adatoms' sites and magnetism (5 of 6 right, but not Co's site).", "known_errors": "The search can miss a lower path or minimum. A second one, with other random starts and twice the effort, moved 5 of 58 random cases' barriers by over 0.1 eV: one down by 0.4 eV (53%), and four up by 8 to 14%. Another learned potential led DFT to a barrier over 0.1 eV lower in 2 of 27 (by 4 to 5%), and to such a deeper minimum in 1 of 28 (by 7% of its binding). Cells about twice as large moved 10 barriers by 0.05 eV on average (1.5% of their mean, but 45% of the smallest), and their binding energies by up to 7%, though the cases that depend most on the k-mesh weren't among them. In 4 cases VASP, on the same structures, differed by up to 0.02 eV in the barrier (at most 8%) and up to 0.13 eV in the binding energy (29% of that one).", "definitions": "A minimum counts if the guest has pulled none of the sheet's atoms from its place, or else only where no other was found. A landing is the lowest such one that an atom dropped from that side relaxed into, which can lie within the sheet, or at which the proposed paths stopped at over 0.5 Å from the middle on that side, if the way from there has the same top. A barrier is the path's top over that landing, so it leaves out the energy to get away again afterwards. The binding energy is the free atom's and the empty sheet's, less that of the deepest minimum that counts, which needn't lie on the path. A height is over the sheet's middle plane, as that lies about the atom. The solid metal is hcp Sc.", "empty_sheet": {"cell": "C72", "unstrained_lattice_constant_A": 2.455, "faces_are_alike": true, "widest_straight_channel_radius_to_the_nuclei_A": 1.42, "buckling_A": 0.02, "cell_moment_muB": {"r²SCAN+rVV10": 0.0, "HSE06+rVV10": 0.0, "rev-vdW-DF2": 0.0, "RPBE": 0.0}, "work_function_of_the_upper_face_eV": 4.26}, "free_atom_moment_muB": {"r²SCAN+rVV10": 1.0, "HSE06+rVV10": 1.0, "rev-vdW-DF2": 1.0, "RPBE": 1.0}, "outcome": "In r²SCAN+rVV10 the cell's moment is 3 μB at the upper landing and 1 at the top, so the barrier assumes that the spin changes freely on the way.", "energies": {"barrier_from_above_eV": {"r²SCAN+rVV10": 7.37, "HSE06+rVV10": 7.76, "rev-vdW-DF2": 7.1, "RPBE": 6.65}, "binding_energy_eV": {"r²SCAN+rVV10": 1.56, "HSE06+rVV10": 1.2, "rev-vdW-DF2": 1.55, "RPBE": 0.86}, "top_over_the_free_atom_eV": {"r²SCAN+rVV10": 5.81, "HSE06+rVV10": 6.56, "rev-vdW-DF2": 5.55, "RPBE": 5.79}, "deepest_minimum_over_the_solid_metal_eV": {"r²SCAN+rVV10": 2.64}, "top_over_the_solid_metal_eV": {"r²SCAN+rVV10": 10.01}}, "agreement": {"barrier_from_above": "The 4 functionals span 1.11 eV (15% of r²SCAN+rVV10's value), and agree on the sign.", "binding_energy": "The 4 functionals span 0.70 eV (45% of r²SCAN+rVV10's value), and agree on the sign.", "top_over_the_free_atom": "The 4 functionals span 1.01 eV (17% of r²SCAN+rVV10's value), and agree on the sign."}, "rates": {"about": "log₁₀ of the passages a second of an atom at the upper landing, by Arrhenius's law with an assumed, and not calculated, attempt frequency of 10¹³ per second. It leaves out getting away on the far side, and the atom's leaving by easier ways.", "at_100_C": {"r²SCAN+rVV10": -86.5, "HSE06+rVV10": -91.8, "rev-vdW-DF2": -82.9, "RPBE": -76.8, "spread_in_decades": 15.0}, "at_400_C": {"r²SCAN+rVV10": -42.2, "HSE06+rVV10": -45.1, "rev-vdW-DF2": -40.2, "RPBE": -36.8, "spread_in_decades": 8.3}}, "landing_from_above": {"height_A": 1.96, "nearest_neighbours_A": {"C": [2.44, 2.44, 2.44, 2.44, 2.44, 2.44]}, "guest_hirshfeld_moment_muB": 1.6, "guest_bader_charge_e": 0.93, "largest_move_of_a_sheet_atom_A": 0.05, "cell_moment_muB": {"r²SCAN+rVV10": 3.0, "HSE06+rVV10": 3.0, "rev-vdW-DF2": 2.96, "RPBE": 2.97}, "about_the_moments": "On the finer k-mesh r²SCAN+rVV10 gives the cell 2.02 μB, so these moments, and the splitting of any levels, come partly from the coarser one.", "work_function_of_the_upper_face_eV": 3.25}, "top_of_the_path": {"height_A": -0.05, "nearest_neighbours_A": {"C": [2.02, 2.02, 2.18, 2.18, 2.42, 2.42, 2.44, 2.44]}, "guest_hirshfeld_moment_muB": 0.01, "guest_bader_charge_e": 1.75, "sheet_bonds_opened": ["C–C from 1.42 to 3.52 Å", "C–C from 1.42 to 3.51 Å"], "largest_move_of_a_sheet_atom_A": 2.17, "cell_moment_muB": {"r²SCAN+rVV10": 1.0, "HSE06+rVV10": 1.0, "rev-vdW-DF2": 1.0, "RPBE": 1.0}, "work_function_of_the_upper_face_eV": 4.44, "energy_of_bending_the_sheet_alone_eV": 13.91}, "path": {"about": "From above to below, in r²SCAN+rVV10, without the finer mesh. Energies count from the landing from above, and the images' include the smearing's entropy.", "steps": [{"minimum_eV": 0.0, "height_A": 1.96, "nearest_neighbours_A": {"C": [2.44, 2.44, 2.44, 2.44, 2.44, 2.44]}}, {"hop": "climbed", "top_eV": 7.28, "images_height_A": [1.96, 1.97, 1.98, 1.67, 1.44, -0.05, -1.42, -2.01, -1.96], "images_eV": [0.0, 0.0, 0.02, 1.61, 5.45, 7.28, 6.5, 0.62, 0.0], "images_cell_moment_muB": [3.0, 3.0, 2.0, 0.0, 1.0, 1.0, 1.0, 3.0, 3.0]}, {"minimum_eV": 0.0, "height_A": -1.96, "nearest_neighbours_A": {"C": [2.44, 2.44, 2.44, 2.44, 2.44, 2.44]}}]}, "structures": {"about": "Cartesian positions in Å, from r²SCAN+rVV10, of the guest and of 24 of the sheet's atoms about its way.", "cell": [[14.728, 0.0, 0.0], [-7.364, 12.755, 0.0], [0.0, 0.0, 14.0]], "empty": ["C 0.00 1.42 0.00", "C 1.23 0.71 0.01", "C -1.23 3.54 0.00", "C 0.00 2.83 0.00", "C 2.45 -2.83 0.00", "C 1.23 -0.71 0.01", "C 2.45 -1.42 0.01", "C 2.45 1.42 0.01", "C 3.68 0.71 0.01", "C 1.23 3.54 0.00", "C 2.45 2.83 0.01", "C 3.68 -0.71 0.01", "C -3.68 0.71 0.00", "C -2.45 -2.83 0.00", "C -1.23 -3.54 0.00", "C -3.68 -0.71 0.00", "C -2.45 -1.42 0.00", "C -2.45 1.42 0.00", "C -1.23 0.71 0.00", "C -2.45 2.83 -0.01", "C 0.00 -2.83 0.01", "C 1.23 -3.54 0.00", "C -1.23 -0.71 0.00", "C 0.00 -1.42 0.01"], "landing_from_above": ["Sc 0.00 0.00 1.94", "C 0.00 1.43 -0.03", "C 1.24 0.71 -0.03", "C -1.23 3.55 0.00", "C 0.00 2.85 -0.01", "C 2.46 -2.84 0.00", "C 1.24 -0.71 -0.03", "C 2.47 -1.42 -0.01", "C 2.47 1.42 -0.01", "C 3.69 0.71 0.00", "C 1.23 3.55 0.00", "C 2.46 2.84 0.00", "C 3.69 -0.71 0.00", "C -3.69 0.71 0.00", "C -2.46 -2.84 0.00", "C -1.23 -3.55 0.00", "C -3.69 -0.71 0.00", "C -2.47 -1.42 -0.01", "C -2.47 1.42 -0.01", "C -1.24 0.71 -0.03", "C -2.46 2.84 0.00", "C 0.00 -2.85 -0.01", "C 1.23 -3.55 0.00", "C -1.24 -0.71 -0.04", "C 0.00 -1.43 -0.03"], "top_of_the_path": ["Sc -0.74 0.00 -0.37", "C 0.06 1.51 0.70", "C 1.27 0.75 0.74", "C -1.20 3.49 -0.17", "C 0.04 2.83 0.23", "C 2.49 -2.84 0.36", "C 1.27 -0.75 0.74", "C 2.50 -1.43 0.53", "C 2.50 1.43 0.53", "C 3.73 0.71 0.48", "C 1.27 3.55 0.21", "C 2.49 2.85 0.36", "C 3.73 -0.71 0.48", "C -3.77 0.71 -0.55", "C -2.43 -2.81 -0.48", "C -1.20 -3.49 -0.16", "C -3.77 -0.72 -0.55", "C -2.61 -1.45 -0.99", "C -2.61 1.45 -1.00", "C -1.99 0.67 -2.04", "C -2.43 2.81 -0.48", "C 0.04 -2.83 0.23", "C 1.27 -3.55 0.21", "C -1.99 -0.67 -2.03", "C 0.06 -1.51 0.69"]}, "run_times": ["relaxation with r²SCAN+rVV10 in our DFT code (2 atoms): 4 s on 8 vCPUs (AMD EPYC).", "starting structures, relaxed by the learned potential PET-MAD-S 1.6 (72 atoms): 62 s on 4 vCPUs (AMD EPYC).", "r²SCAN+rVV10 relaxations in our DFT code, with searches for lower electronic states, 6 runs (72 to 73 atoms): 69 to 886 s each on 16 vCPUs (AMD EPYC, Intel Xeon).", "a search for resting places and paths, by the learned potential PET-MAD-S 1.6 (73 atoms): 861 s on 8 vCPUs (AMD EPYC).", "r²SCAN+rVV10 climbing elastic band in our DFT code, with a search for lower electronic states at its top (73 atoms): 2,230 s on 16 vCPUs (AMD EPYC).", "single points in our DFT code, with searches for lower electronic states, by r²SCAN+rVV10, rev-vdW-DF2, RPBE, 4 runs (1 to 73 atoms): 55 to 569 s each on 16 vCPUs (AMD EPYC, Intel Xeon).", "HSE06+rVV10 single point in our DFT code, started from r²SCAN+rVV10's, with searches for lower electronic states, 3 runs (1 to 73 atoms): 20 to 26 s each on one H200.", "single points in our DFT code, with searches for lower electronic states, by r²SCAN+rVV10 (72 atoms): 128 s on 16 vCPUs (AMD EPYC).", "HSE06+rVV10 single point in our DFT code, started from r²SCAN+rVV10's, with searches for lower electronic states (72 atoms): 30 s on one H100.", "r²SCAN+rVV10 relaxation of the solid metal in our DFT code (2 atoms): 44 s on 8 vCPUs (AMD EPYC)."]}